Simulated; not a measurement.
{"formula": "Cu2FeGaO4", "space_group": "P-3m1", "property": "magnetic ordering temperature, exchange couplings and magnons", "method": {"name": "r²SCAN+U (U = 2.5 eV on Fe) fit to collinear orders' energies, with a classical Monte Carlo", "program": "The DFT code and UppASD 6.0.2", "known_error": "On oxides and fluorides with a U it was mostly too low, and came within a quarter of the measured ordering temperature for 7 of 9 in our first test but only 1 of 11 in a second, where it gave 0.1 to 2 times the measured one, and it was far too high for a ferromagnetic iodide."}, "notes": ["These values belong to the calculated collinear order, which may well not be the real one, and another order would have others.", "The couplings are from the energies of collinear orders, with the relaxed crystal held. 14 runs were made, in cells of up to 32 atoms. The k-meshes have 56 to 144 points.", "The model leaves out anisotropy, which can hold a collinear order against a small gain.", "The Curie–Weiss temperature is much rougher than an ordering temperature, and can have the wrong sign where couplings compete.", "A coupling's neighbours are the number of such pairs that an atom of its first site has, on average.", "With the same couplings, quantum spins S would have mean-field and Curie–Weiss temperatures (S + 1)/S times as large as these classical ones.", "With a U the couplings and magnons may still be too strong. Classical spins order too low, which can hide that in the temperature.", "The remaining notes are on the crystal's structure and ground state.", "r²SCAN binds monovalent Cu in oxides too weakly against divalent Cu and the metal, by about 0.1 eV for each Cu atom in our test against measurement. So it makes Cu₂O unstable against CuO and Cu, though the real one is stable.", "In our tests on oxides, the gap in r²SCAN with a U missed measured ones by 0.5 eV on average, and was about as often too wide as too narrow.", "r²SCAN+U can choose the wrong magnetic order, or give one to a crystal that really has none."], "caution": "Some of these results are doubtful; see the notes after them.", "values": {"neel_temperature_K": null, "mean_field_temperature_K": null, "curie_weiss_temperature_K": 2.5, "model_keeps_the_order": false, "magnon_bandwidth_meV": null, "mean_spins_with_what_they_induce_μB": {"Fe": 5.0}, "chief_couplings": [{"pair": "Fe–Fe", "distance_Å": 3.0, "neighbours": 6, "spins": "33% opposed", "J_meV": 2.31}, {"pair": "Fe–Fe", "distance_Å": 5.2, "neighbours": 6, "spins": "67% opposed", "J_meV": -0.62}, {"pair": "Fe–Fe", "distance_Å": 6.0, "neighbours": 6, "spins": "67% opposed", "J_meV": -1.58}, {"pair": "Fe–Fe", "distance_Å": 11.44, "neighbours": 2, "spins": "opposed", "J_meV": 0.0}]}, "structure": {"cell": {"a": 3, "c": 11.439}, "sites": [["Cu", "2d", "1/3", "2/3", 0.2511], ["Fe", "1a", 0, 0, 0], ["Ga", "1b", 0, 0, 0.5], ["O", "2d", "1/3", "2/3", 0.0915], ["O", "2d", "1/3", "2/3", 0.4129]], "relaxed_in": "r²SCAN+U (U = 2.5 eV on Fe)", "starting_structure": "a calculated one from the Open Quantum Materials Database"}, "ground_state": {"method": "r²SCAN+U", "program": "dft", "energy_above_hull_meV_per_atom": 9, "magnetic_order": "antiferromagnetic"}, "notes_on_the_results": {"notes": ["They are fitted to E = −Σ J e·e over pairs of unit vectors, so a positive J favours parallel spins. There are 4 couplings, out to 11.4 Å, which take in those of longer bonds. The fit misses the energies by 0.00 meV per spin, where those energies span 11 meV per spin.", "All of one atom's couplings add up to: Fe +9.04 meV. In such a sum each counts as positive where it favours this order. In the model, parallel spins lie 4.2 meV per spin above this order, with the structure held.", "Cooled in UppASD, the model ends in a spiral or canted state, 0.61 meV per spin below this order. That gain is 11.9% of the cooled state's energy. In that state the Fe–Fe pairs at 3.00 Å that are opposed in this order have a mean cosine of +0.69, and the Fe–Fe pairs at 3.00 Å that are parallel in this order have a mean cosine of +0.31.", "In a classical Monte Carlo (UppASD) the cooled state orders at 11 K, against 40 K in mean field. Since that state isn't the collinear order that was calculated, neither of its temperatures is given as a value. In one direction its order has next to no stiffness, since its layers or chains are hardly coupled or since couplings cancel, and a lone layer or chain of such spins never quite orders. So the Monte Carlo's figure is only an estimate: the temperature at which the order spreads across the finite sample that was simulated, or across one of its layers. Whether and where the real crystal orders would depend on its anisotropy and on quantum fluctuations, which are left out."]}, "run_times": {"this_property": ["r²SCAN+U single point, 12 runs (spin-polarised): from 12 s (16 atoms, 120 k-points) to 27 s (32 atoms, 60 k-points) on 16 vCPUs, summing to 3.8 min.", "r²SCAN+U single point, 2 runs (16 atoms, 144 k-points, spin-polarised): 18 s each on 4 vCPUs (AMD EPYC).", "UppASD, classical Heisenberg Monte Carlo temperature scan with the model's ground state (4 spins and 40 couplings per cell, supercells of some thousands of spins): 42 s on 16 vCPUs (Intel Xeon).", "Together these used 74 vCPU-minutes."]}}